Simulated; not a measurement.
{"formula": "C15H15FN2O3", "space_group": "P-1", "property": "spin–orbit splittings at the band edges", "method": {"name": "r²SCAN with spin–orbit coupling", "program": "dft", "known_error": "In our tests on 11 semiconductors with no atom heavier than tellurium, r²SCAN's split-off energies were typically 5% under the measured ones (in Carrier and Wei, arXiv:cond-mat/0403409), while its gaps are usually too narrow, and its spin splittings have had only one test against measurement (Sakano et al., arXiv:1205.3005)."}, "notes": ["The bands, and so the gap, were made self-consistent with spin–orbit coupling, with no atom moved.", "The crystal has an inversion, which with time reversal keeps every level twofold, so no band's spins are split.", "Coordinates of k are in the reciprocal axes of the conventional cell.", "The remaining notes are on the crystal's structure and ground state.", "In a crystal of molecules, the gap in r²SCAN+rVV10 was typically 35 to 45% narrower than by G₀W₀ in our tests."], "values": {"r²SCAN_gap_without_the_coupling_eV": 3.24, "r²SCAN_gap_with_the_coupling_eV": 3.24, "valence_top_at": "zone-boundary point k = (0, 0.5, 0)", "conduction_bottom_at": "zone-boundary point k = (0.5, −0.5, 0)", "valence_spin_splitting_meV": 0, "valence_spin_splitting_coefficient_α_eV_Å": 0, "conduction_spin_splitting_meV": 0, "conduction_spin_splitting_coefficient_α_eV_Å": 0}, "structure": {"cell": {"a": 5.825, "b": 10.773, "c": 11.708, "alpha": 106.16, "beta": 101.37, "gamma": 106.04}, "sites": [["C", "2i", 0.0087, 0.1849, 0.0919], ["C", "2i", 0.0281, 0.3905, 0.2652], ["C", "2i", 0.1707, 0.76, 0.1799], ["C", "2i", 0.1904, 0.6722, 0.9598], ["C", "2i", 0.244, 0.8882, 0.2958], ["C", "2i", 0.2595, 0.7991, 0.0757], ["C", "2i", 0.2723, 0.4993, 0.3257], ["C", "2i", 0.2687, 0.2987, 0.5488], ["C", "2i", 0.3063, 0.3841, 0.669], ["C", "2i", 0.3171, 0.588, 0.4475], ["C", "2i", 0.3836, 0.995, 0.7646], ["C", "2i", 0.4522, 0.3099, 0.4885], ["C", "2i", 0.4612, 0.5142, 0.2675], ["C", "2i", 0.4567, 0.1233, 0.8802], ["C", "2i", 0.4746, 0.0322, 0.6607], ["H", "2i", 0.0315, 0.2953, 0.8548], ["H", "2i", 0.1288, 0.9738, 0.0802], ["H", "2i", 0.1435, 0.9558, 0.2757], ["H", "2i", 0.1848, 0.8579, 0.3699], ["H", "2i", 0.1565, 0.3718, 0.7114], ["H", "2i", 0.1811, 0.9434, 0.7334], ["H", "2i", 0.1713, 0.5753, 0.4924], ["H", "2i", 0.2584, 0.6881, 0.201], ["H", "2i", 0.3667, 0.1947, 0.8597], ["H", "2i", 0.3754, 0.0953, 0.6292], ["H", "2i", 0.411, 0.2423, 0.3934], ["H", "2i", 0.4298, 0.4471, 0.1735], ["H", "2i", 0.3986, 0.0966, 0.9564], ["H", "2i", 0.4275, 0.9388, 0.5803], ["H", "2i", 0.4625, 0.9207, 0.7881], ["O", "2i", 0.1336, 0.6385, 0.6861], ["O", "2i", 0.1397, 0.145, 0.1586], ["O", "2i", 0.2649, 0.5765, 0.9491], ["N", "2i", 0.0263, 0.688, 0.8664], ["N", "2i", 0.1228, 0.878, 0.0286], ["F", "2i", 0.0438, 0.1999, 0.4874]], "relaxed_in": "r²SCAN+rVV10", "starting_structure": "a measured one from the Crystallography Open Database"}, "ground_state": {"method": "r²SCAN+rVV10", "program": "dft", "energy_above_hull_meV_per_atom": 196, "magnetic_order": "none"}, "notes_on_the_results": {"notes": ["Without the coupling, neither edge is a threefold level that lies clear of the other bands, so no split-off energy is given.", "The remaining notes are on the crystal's structure and ground state.", "Its volume ends 7% smaller than in the measured structure from which it began. The calculation leaves out thermal and zero-point expansion."]}, "run_times": {"this_property": ["r²SCAN single point, 2 runs (72 atoms): 13 s (24 k-points) and 57 s (80 k-points) on 16 vCPUs.", "r²SCAN single point with band energies, 3 runs (72 atoms, 24 k-points): from 32 s (bands at 15 k-points) to 63 s (bands at 89 k-points) on 16 vCPUs (Intel Xeon), summing to 2.4 min.", "r²SCAN+SOC single point with band energies (72 atoms, 24 k-points, with a search for the band edges over many further k-points): 47 s on 16 vCPUs (Intel Xeon).", "Together these used 69 vCPU-minutes."]}}